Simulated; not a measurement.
{"formula": "Y5Si2Bi", "space_group": "I4/mcm", "property": "orbital make-up of the electronic states", "method": {"name": "r²SCAN, with Löwdin's projections of the states", "program": "our DFT code", "known_error": "In our tests on 61 crystals, our DFT code and VASP agreed within 0.05 eV on a centre and 1 point on a share nine times in ten, but another choice of orbitals often changes a share by 10 to 60% of itself, and typically moves a centre by 0.1 eV, or by 0.3 for an early metal's d and 0.7 for a metal's p."}, "notes": ["Our DFT code projects the states on free atoms' orbitals, made orthogonal by Löwdin's method, and our own script averages over energy, so counts and shares are approximate.", "A shell's centre is the mean energy of the middle 80% of its filled states, over all its element's atoms, and its marks are the means around their 10% and 90% points. Its count includes its share of the bonds, so a formally empty shell has one too.", "Energies are from the Fermi level, and states are counted down to −17 eV. A shell may have gaps between its marks, so its centre is a mean and needn't be a level. Weight in a distant band can pull a mark far out, and the centre too.", "Densities of states are of both spins, and are converged to about 5%, except beside narrow peaks and in dips. Those at the Fermi level are averaged over about 0.1 eV, so beside a steep edge they take in its tail.", "The rest of the states lies in shells that aren't named, such as most elements' outer s, or in no orbital, as between the atoms. Most metals' empty p shells aren't projected on, so their neighbours' counts and shares take in part of that weight.", "The d shell of Y is wide enough to take in part of the neighbours' states, so its weight in the filled states and at the Fermi level can be too high.", "These states are calculated without spin–orbit coupling, which would split Bi 6p."], "caution": "The crystal's structure or ground state is in some doubt; see the notes after the results.", "structure": {"cell": {"a": 7.852, "c": 13.687}, "sites": [["Y", "4c", 0, 0, 0], ["Y", "16l", 0.1562, 0.6562, 0.1383], ["Si", "8h", 0.3522, 0.8522, 0], ["Bi", "4a", 0, 0, 0.25]], "relaxed_in": "r²SCAN", "starting_structure": "a calculated one from the Alexandria database"}, "values": {"filled_shells": {"Y 4d": {"electrons_per_atom": 2.1, "centre_eV": -1.84, "lower_mark_eV": null, "upper_mark_eV": -0.2}, "Si 3p": {"electrons_per_atom": 3.2, "centre_eV": -2.24, "lower_mark_eV": -3.8, "upper_mark_eV": -1.1}, "Bi 6s": {"electrons_per_atom": 1.6, "centre_eV": -11.47, "lower_mark_eV": -11.6, "upper_mark_eV": -10.8}, "Bi 6p": {"electrons_per_atom": 3.8, "centre_eV": -3.07, "lower_mark_eV": -4.1, "upper_mark_eV": -1.8}}, "states_at_the_fermi_level_per_eV_per_atom": 0.69, "mean_states_per_eV_per_atom_in_ranges_from_the_fermi_level": {"−1.5 to 0 eV": 0.5, "−0.3 to 0 eV": 0.87, "0 to 0.3 eV": 0.72, "0 to 1.5 eV": 0.74}, "shares_at_the_fermi_level_percent": {"Y 4d": 83, "Si 3p": 6, "Bi 6p": 1, "the rest": 9}, "states_at_the_fermi_level_per_eV_per_atom_of_its_element": {"Y 4d": 0.91, "Si 3p": 0.18, "Bi 6s": 0.008, "Bi 6p": 0.07}}, "ground_state": {"method": "r²SCAN", "program": "our DFT code", "energy_above_hull_meV_per_atom": 27, "magnetic_order": "ferromagnetic"}, "notes_on_the_results": {"notes": ["Part of Y 4d lies far down, among the s bands, which pull its lower mark down to −5.7 eV, so that isn't given as a value.", "Within 1.5 eV of the Fermi level the density of states, per eV and atom and averaged over about 0.1 eV, is highest (1.05) at +0.45 eV. It stays above half of that from −0.53 to +1.13 eV. Within 1.5 eV of the Fermi level it is lowest (0.17) at −1.45 eV.", "The remaining notes are on the crystal's structure and ground state.", "DFT often gives a metal weak moments that the real one lacks, so this one's may not be real."]}, "run_times": {"this_property": ["Our DFT code, r²SCAN single point with density of states (16 atoms, 5×5×5 k-mesh, 10×10×10 k-mesh for the density of states, spin-polarised): 83 s on 16 vCPUs (AMD EPYC)."]}}